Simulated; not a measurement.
{"formula": "FeAlTeO6", "space_group": "P-31c", "property": "lattice thermal conductivity", "of": {"temperature_K": 600}, "method": {"name": "the phonons' Boltzmann equation with three-phonon, four-phonon and isotope scattering but none by spins, and wave-like tunnelling between branches, on forces from r²SCAN+U", "program": "The DFT code, phono3py 4.13 and FourPhonon 1.3, with our own scripts for the force constants", "known_error": "In our test of r²SCAN near 300 K on 44 crystals that are bonded in three dimensions, it lay typically 13% above single crystals' measured values and 50% above polycrystals', and one in ten was off by a factor of 2. None of those was a metal or a magnet, or held hydrogen."}, "notes": ["The crystal is taken as perfectly ordered, and any mixing of its elements on one kind of site, as in a solid solution, would usually lower the conductivity, and greatly if their masses differ widely.", "The conductivity is a mean over directions, for the perfect lattice as it is at 0 K, whether or not that survives to this temperature.", "The force constants were fitted to the forces in 78 randomly displaced supercells, with Born charges found by perturbation theory with PBEsol+U, on the crystal as relaxed in that, with a U of 3.5 eV on Fe.", "The forces are those of the antiferromagnetic state that was calculated, at 0 K. Heat that the spins carry is left out, and so is their scattering of phonons. That scattering would lower the lattice's part, above all where the spins are disordered. In our test at 300 K, MnF₂, MnO and MnTe, and NiO and Fe₂O₃ with a U, came out at 0.7 to 1.4 times their measured conductivities, but Cr₂O₃ at 3.4 times.", "The strongest bonds set the cubic forces' share, which says little of a loosely held atom.", "The carriers' medians are weighted by the heat that each mode carries, and that of the free path needn't be the product of the other two. These medians follow whichever modes still carry the heat, so more scattering can raise them.", "Branches are counted from the lowest at each wavevector.", "The phonons' mesh has 405 wavevectors, and a listed mode's share of the heat is that of all its equivalent wavevectors together. The modes nearest Γ also stand for the longer waves that the mesh misses, so their shares, and those of the lowest frequencies, depend on the mesh.", "Tunnelling between branches is in the conductivity, and is left out of the shares of the heat and of the medians.", "The heat capacity and the diffusivity too are the vibrations' alone.", "Wavevectors q are in the reciprocal axes of the conventional cell.", "The values leave out spin–orbit coupling.", "The remaining notes are on the crystal's structure and ground state.", "In our tests on oxides, the gap in r²SCAN with a U missed measured ones by 0.5 eV on average, and was about as often too wide as too narrow.", "r²SCAN+U can choose the wrong magnetic order, or give one to a crystal that really has none."], "values": {"conductivity_W_per_m_K": 5.6, "conductivity_by_axis_W_per_m_K": {"a": 5.8, "b": 5.8, "c": 5.3}, "isotopically_pure_conductivity_W_per_m_K": 5.7, "conductivity_in_100_nm_grains_W_per_m_K": 4.5, "conductivity_by_axis_within_one_100_nm_grain_W_per_m_K": {"a": 4.6, "b": 4.6, "c": 4.2}, "frequency_below_which_heat_is_carried_in_100_nm_grains_cm-1": {"50%": 118, "90%": 333}, "percent_of_heat_by_the_lowest_three_branches_in_100_nm_grains": 58, "lattice_thermal_diffusivity_mm2_per_s": 1.5, "isochoric_heat_capacity_MJ_per_m3_K": 3.65, "heat_carriers": {"median_free_path_nm": 18, "median_speed_km_per_s": 4.0, "median_lifetime_ps": 4.0, "percent_of_heat_capacity_that_carries_half_the_heat": 0.93}, "frequency_below_which_heat_is_carried_cm-1": {"50%": 99, "90%": 312}, "percent_of_heat_by_frequency_cm-1": {"0 to 50": 15, "50 to 100": 37, "100 to 150": 25, "150 to 200": 5, "200 to 250": 3, "250 to 300": 4, "300 to 350": 4, "350 to 400": 2, "over 400": 5}, "percent_of_heat_by_branch": {"1": 21, "2": 20, "3": 24, "4": 4, "5": 8, "6": 4, "7 to 54": 19}, "modes_that_carry_the_most_heat": [{"branch": 3, "at": "q = (1/9, 0, 0)", "equivalent_wavevectors": 6, "frequency_cm-1": 71, "speed_km_per_s": 8.0, "lifetime_ps": 9.8, "percent_of_heat": 7.5}, {"branch": 1, "at": "q = (1/9, 0, 1/5)", "equivalent_wavevectors": 12, "frequency_cm-1": 48, "speed_km_per_s": 4.0, "lifetime_ps": 21, "percent_of_heat": 6.9}, {"branch": 2, "at": "q = (1/9, 0, 0)", "equivalent_wavevectors": 6, "frequency_cm-1": 40, "speed_km_per_s": 4.5, "lifetime_ps": 20, "percent_of_heat": 5.0}, {"branch": 3, "at": "q = (1/9, 0, 1/5)", "equivalent_wavevectors": 12, "frequency_cm-1": 87, "speed_km_per_s": 7.3, "lifetime_ps": 4.5, "percent_of_heat": 4.8}, {"branch": 3, "at": "q = (0, 0, 1/5)", "equivalent_wavevectors": 2, "frequency_cm-1": 52, "speed_km_per_s": 6.7, "lifetime_ps": 23, "percent_of_heat": 3.9}, {"branch": 2, "at": "q = (1/9, 0, 1/5)", "equivalent_wavevectors": 12, "frequency_cm-1": 51, "speed_km_per_s": 4.3, "lifetime_ps": 6.3, "percent_of_heat": 2.4}, {"branch": 1, "at": "q = (1/9, 0, 2/5)", "equivalent_wavevectors": 12, "frequency_cm-1": 72, "speed_km_per_s": 3.9, "lifetime_ps": 7.8, "percent_of_heat": 1.9}, {"branch": 5, "at": "q = (2/9, 0, 1/5)", "equivalent_wavevectors": 12, "frequency_cm-1": 143, "speed_km_per_s": 6.2, "lifetime_ps": 2.9, "percent_of_heat": 1.7}], "heat_capacity_weighted_anharmonic_linewidth_percent_of_frequency": 2.2, "cubic_forces_at_classical_thermal_displacements_percent_of_harmonic": 16, "four_phonon_percent_of_heat_carrying_phonons_scattering": 6, "tunnelling_percent_of_conductivity": 9}, "structure": {"cell": {"a": 4.926, "c": 8.771}, "sites": [["Fe", "2b", 0, 0, 0], ["Al", "2c", "1/3", "2/3", 0.25], ["Te", "2d", "2/3", "1/3", 0.25], ["O", "12i", 0.0036, 0.3493, 0.1323]], "relaxed_in": "r²SCAN+U (U = 2.5 eV on Fe)", "starting_structure": "a calculated one from the Alexandria database"}, "ground_state": {"method": "r²SCAN+U", "program": "dft", "energy_above_hull_meV_per_atom": 70, "magnetic_order": "antiferromagnetic"}, "notes_on_the_results": {"notes": ["The conductivity would be 6% higher without four-phonon scattering, and 1% higher in the relaxation-time approximation.", "Our own correction for the longest sound waves, which phono3py's mesh samples poorly, gives 13% of the conductivity.", "The grains' walls are taken to scatter every phonon. The conductivity in grains includes 0.53 W/(m K) of tunnelling, which was calculated again with the walls' scattering added to the modes' widths. The values by axis within one grain include tunnelling.", "Tunnelling isn't calculated again for the mean values without four-phonon scattering and with one isotope of each element, but is held at 0.53 W/(m K).", "By the fitted force constants, the lowest optical mode at Γ is 127 cm⁻¹, moving the atoms mostly perpendicular to c, with 56% of its kinetic energy on Te, 33% on O and 11% on Al; and the lowest mode of the waves that double the cell, at A, is 80 cm⁻¹, moving the atoms mostly perpendicular to c, with 44% of its kinetic energy on Te, 30% on O and 16% on Fe. A mode can be low because its atoms are heavy, so these shares needn't show which atom is held most loosely.", "A separate calculation of its harmonic spectrum, by frozen waves, found no imaginary mode at its own wavevectors."]}, "run_times": {"this_property": ["Drawing of randomly displaced supercells: 2 s on 4 vCPUs (AMD EPYC).", "r²SCAN+U single point, 82 runs (spin-polarised): from 6 s (54 atoms, 6 k-points) to 69 s (90 atoms, 6 k-points) on 16 vCPUs, summing to 36 min.", "PBEsol+U single point (18 atoms, 75 k-points, spin-polarised): 10 s on 4 vCPUs (Intel Xeon).", "PBEsol+U single point (18 atoms, 320 k-points, spin-polarised): 14 s on 16 vCPUs (Intel Xeon).", "PBEsol+U relaxation (18 atoms, 75 k-points, spin-polarised, 6 steps): 11 s on 16 vCPUs (Intel Xeon).", "PBEsol+U single point with band energies, 2 runs (18 atoms, 320 k-points, spin-polarised): 10 s (bands at 101 k-points) and 32 s (bands at 94 k-points) on 16 vCPUs.", "PBEsol+U DFPT permittivity and Born charges with their ground state (18 atoms, 75 k-points, further k-points of its own for the field's response, spin-polarised): 37 s on 16 vCPUs (Intel Xeon).", "phono3py and FourPhonon, phonon Boltzmann transport with three-phonon scattering and randomly sampled four-phonon processes, after a fit of force constants to given forces (18 atoms, 405 three-phonon q-points): 3.5 min on 16 vCPUs (AMD EPYC).", "Together these used 11 vCPU-hours."]}}